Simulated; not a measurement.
{"formula": "Sr3PdCu3", "space_group": "C2/m", "property": "orbital make-up of the electronic states", "method": {"name": "r²SCAN, with Löwdin's projections of the states", "program": "our DFT code", "known_error": "In our tests on 61 crystals, our DFT code and VASP agreed within 0.05 eV on a centre and 1 point on a share nine times in ten, but another choice of orbitals often changes a share by 10 to 60% of itself, and typically moves a centre by 0.1 eV, or by 0.3 for an early metal's d and 0.7 for a metal's p."}, "notes": ["Our DFT code projects the states on free atoms' orbitals, made orthogonal by Löwdin's method, and our own script averages over energy, so counts and shares are approximate.", "A shell's centre is the mean energy of the middle 80% of its filled states, over all its element's atoms, and its marks are the means around their 10% and 90% points. Its count includes its share of the bonds, so a formally empty shell has one too.", "Energies are from the Fermi level, and states are counted down to −12 eV. A shell may have gaps between its marks, so its centre is a mean and needn't be a level. Weight in a distant band can pull a mark far out, and the centre too.", "Densities of states are of both spins, and are converged to about 5%, except beside narrow peaks and in dips. Those at the Fermi level are averaged over about 0.1 eV, so beside a steep edge they take in its tail.", "The empty d shell of Sr is projected on for the shares, and not for the counts.", "The d shell of Sr is wide enough to take in part of the neighbours' states, so its weight at the Fermi level can be too high."], "caution": "Some of these results are doubtful; see the notes after them.", "values": {"filled_shells": {"Pd 4d": {"electrons_per_atom": 9.7, "centre_eV": -2.84, "lower_mark_eV": -3.8, "upper_mark_eV": -1.8}, "Cu 3d": {"electrons_per_atom": 9.9, "centre_eV": -2.82, "lower_mark_eV": -3.5, "upper_mark_eV": -2.0}}, "states_at_the_fermi_level_per_eV_per_atom": 0.41, "mean_states_per_eV_per_atom_in_ranges_from_the_fermi_level": {"−1.5 to 0 eV": 0.4, "−0.3 to 0 eV": 0.42, "0 to 0.3 eV": 0.5, "0 to 1.5 eV": 0.68}, "shares_at_the_fermi_level_percent": {"Sr 4d": 48, "Cu 3d": 6, "Pd 4d": 5, "the rest": 41}, "states_at_the_fermi_level_per_eV_per_atom_of_its_element": {"Sr 4d": 0.46, "Pd 4d": 0.15, "Cu 3d": 0.059}}, "structure": {"cell": {"a": 11.254, "b": 4.378, "c": 15.414, "beta": 108.52}, "sites": [["Sr", "4i", 0.0424, 0, 0.2692], ["Sr", "4i", 0.1746, 0, 0.5773], ["Sr", "4i", 0.3182, 0, 0.9052], ["Pd", "4i", 0.4046, 0, 0.1274], ["Cu", "4i", 0.0484, 0, 0.9413], ["Cu", "4i", 0.3461, 0, 0.2742], ["Cu", "4i", 0.4816, 0, 0.576]], "relaxed_in": "r²SCAN", "starting_structure": "a calculated one from the Alexandria database"}, "ground_state": {"method": "r²SCAN", "program": "our DFT code", "energy_above_hull_meV_per_atom": 51, "magnetic_order": "none"}, "notes_on_the_results": {"notes": ["Within 1.5 eV of the Fermi level the density of states, per eV and atom and averaged over about 0.1 eV, is highest (1.14) at +1.45 eV. Within 1.5 eV of the Fermi level it is lowest (0.26) at −1.05 eV.", "The rest of the states lies in shells that aren't named, such as most elements' outer s, or in no orbital, as between the atoms. At the Fermi level it is so large that the named shells are a poor description. Most metals' empty p shells aren't projected on, so their neighbours' counts and shares take in part of that weight."]}, "run_times": {"this_property": ["Our DFT code, r²SCAN single point with density of states, 2 runs (14 atoms, 9×9×9 k-mesh, 16×16×16 k-mesh for the density of states): 3.9 to 4.4 min each on 16 vCPUs (AMD EPYC).", "Of these, the runs added for the analysis of the shells (methods run: r²SCAN) used 62 vCPU-minutes.", "Of these, the runs added for the analysis of the Fermi level (methods run: r²SCAN) used 70 vCPU-minutes.", "A calculation may also rest on runs that weren't added for it."]}}